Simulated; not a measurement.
{"material": "amorphous SiO₂/largely crystalline HfO₂ with an oxide layer of 75% V and 25% Nb", "family": "dipole layers between amorphous silica and largely crystalline hafnia", "design": {"dopant": "V", "codopant": "Nb", "share": 25}, "added_cations_1e14_per_cm2": {"Nb": 1.81, "V": 5.44}, "method": "Learned potentials made this structure. NEP89 quenched the two films, and PET-MAD relaxed them, and then, with every mass set to 25 u, melted the middle of the stack at 5000 K, held it at 3200 K for 4.5 ps, cooled it to 1400 K in 9 ps and then to 100 K, and relaxed it. r²SCAN at 500 eV (PAW, Γ point, dipole correction) then relaxed it for up to 12 steps, towards 0.12 eV/Å. Atoms tagged 0 stayed where the potentials put them, and those tagged 2 moved as one body. The undoped stacks' and crystalline oxides' values were calculated beforehand in the DFT code, with the same PAW files. A threshold shift is the vacuum step of a blank, which is the same stack with a layer of HfO₂, less this stack's.", "check_against_measurements": "This method missed its check: for six elements, differences between mean shifts were 0.32 V off, where 0.25 was allowed and predicting no change gives 0.44. That supports a large change's direction, and not its size. The other quantities are unchecked. No measured shift was compared for Nb. No measured shift was compared for V.", "limits": "There is no silicon channel, gate metal or fixed charge, and the layer was put at the interface by hand. The potentials have no explicit long-range electrostatics. PET-MAD's energies favour large dipoles more than r²SCAN's do, so it probably exaggerates differences between layers. The slab's free faces can set its gap. The melt's height is fixed by an assumed volume for each oxide, which the added thickness mostly repeats.", "note": "This is one small glass. Its step scatters from glass to glass by 0.6 to 1.2 V, depending on the layer, so only the mean of many is a prediction. A state's shares are as the DFT code divides it among the atoms, and another division would give other shares.", "zero_of_the_shifts": "The blank only adds HfO₂ to HfO₂, which should shift nothing, yet its vacuum step lies 0.26 ± 0.05 V from that of the stack with no layer, for an unknown cause. So the zero of these shifts is unsure by about that much, and those from the blank were mostly more negative than the measured ones.", "threshold_shift_of_all_cells_V": {"mean": -0.271, "standard_error": 0.072, "cells": 125, "mean_from_the_stack_with_no_layer": -0.012}, "r2SCAN": {"vacuum_step_hafnia_less_silica_eV": -0.855, "slab_gap_eV": 2.207, "highest_filled_state_shares": {"O": 0.94, "Si": 0.0, "Hf": 0.06, "Nb": 0.0, "V": 0.0}, "lowest_empty_state_shares": {"O": 0.24, "Si": 0.0, "Hf": 0.01, "Nb": 0.04, "V": 0.71}, "threshold_shift_V": -0.541, "largest_force_left_eV_per_angstrom": 0.145, "dopants": {"Nb": {"effective_coordination_number": 4.47, "oxygen_bond_angstrom": 1.906, "share_of_its_oxygens_on_Si": 0.11, "share_of_its_oxygens_on_Hf": 0.33}, "V": {"effective_coordination_number": 3.63, "oxygen_bond_angstrom": 1.709, "share_of_its_oxygens_on_Si": 0.0, "share_of_its_oxygens_on_Hf": 0.43}}, "Si_O_Si_bridges": 47, "oxygens_on_one_Si": 2, "O_O_bonds": 0}, "structure_from_the_learned_potentials": {"cell_angstrom": [10.5, 10.5, 30.0], "elements": "O O Si O Si O O O O O Si Si O O O O O O O Si O O Si O O O O O Si O O O O Si O Si O Si O O Si O O O Si O O O Si O Si Si Si Si Si O O O O O O O O O Si Si Si Si O Si O Si O O O Hf O O O O O O O Hf Hf O O O O O Hf Hf O O O O O O Hf Hf O O Hf O Hf O O Hf Hf O Hf Hf O O Hf O Hf O O Hf O O O O O O Hf O Hf O O Hf O O O Hf O Hf Hf O O Hf Hf O O O Nb V O O O V O V O O O O O Nb V O O O O O V V O O O O", "tags": "1110110010000111110001001100101010111010100110110100000000110000011111112122121211122221112122111121111112211221122212222121222211221112112221121111111111111111111111111111", "positions_angstrom": [[2.168, 3.34, 11.917], [10.247, 4.699, 9.556], [2.072, 0.548, 9.472], [2.556, 7.418, 8.721], [1.414, 1.92, 11.839], [6.71, 1.145, 10.578], [2.048, 0.667, 7.894], [3.734, 3.728, 5.96], [1.548, 9.564, 9.856], [0.396, 8.59, 7.676], [4.088, 7.032, 8.371], [5.14, 9.681, 6.842], [4.251, 5.845, 7.283], [2.405, 0.716, 12.324], [4.121, 9.243, 11.535], [3.906, 1.408, 17.216], [0.165, 7.353, 9.915], [0.913, 5.645, 11.708], [7.866, 5.01, 7.571], [4.957, 4.532, 6.645], [5.914, 10.472, 8.043], [8.346, 10.42, 9.123], [1.022, 4.642, 8.534], [4.654, 8.32, 7.581], [8.678, 3.868, 12.278], [6.398, 8.88, 10.203], [7.579, 8.41, 7.872], [7.849, 2.363, 8.311], [9.05, 2.31, 12.189], [9.134, 9.117, 5.8], [0.041, 1.96, 12.715], [1.551, 3.405, 7.622], [7.221, 4.212, 9.959], [1.189, 8.236, 9.024], [6.655, 9.72, 12.735], [10.231, 5.974, 10.622], [5.405, 7.326, 12.333], [7.139, 3.821, 8.391], [6.834, 9.155, 17.3], [9.204, 5.132, 5.428], [2.265, 4.822, 11.282], [6.347, 9.361, 5.766], [3.873, 10.435, 6.168], [2.271, 4.84, 9.625], [5.166, 8.136, 10.918], [7.524, 7.031, 5.685], [6.339, 4.991, 12.183], [1.163, 1.634, 10.244], [2.306, 0.413, 6.31], [3.601, 0.756, 10.019], [7.704, 5.474, 6.023], [7.001, 9.549, 8.866], [0.225, 5.644, 5.816], [2.143, 3.384, 6.08], [7.676, 8.526, 6.247], [5.615, 3.677, 7.862], [6.231, 4.824, 5.616], [2.024, 1.841, 5.577], [4.769, 6.971, 9.843], [9.135, 1.965, 10.611], [0.423, 7.21, 5.36], [0.58, 5.734, 7.41], [1.295, 9.807, 5.645], [1.266, 4.502, 5.251], [0.193, 8.676, 6.085], [5.008, 5.728, 12.706], [7.716, 4.811, 11.378], [8.022, 1.412, 9.621], [8.694, 6.105, 11.143], [6.582, 0.751, 12.166], [4.996, 1.114, 12.393], [3.805, 0.36, 11.583], [9.175, 6.889, 22.914], [3.94, 2.978, 20.836], [7.426, 9.641, 24.687], [5.678, 8.352, 24.308], [10.075, 6.813, 17.484], [2.18, 4.369, 22.724], [8.766, 7.872, 19.74], [3.929, 1.959, 24.746], [5.586, 5.361, 19.084], [2.688, 3.67, 16.185], [3.85, 5.556, 21.03], [9.182, 3.11, 24.312], [0.427, 0.525, 23.213], [5.683, 4.36, 22.727], [0.431, 1.959, 24.741], [2.098, 7.754, 19.066], [5.902, 7.865, 19.514], [2.282, 0.192, 19.201], [9.176, 8.353, 24.306], [5.584, 9.512, 20.632], [3.923, 9.643, 24.682], [7.427, 7.201, 24.734], [3.998, 0.304, 21.088], [8.059, 3.649, 17.484], [0.684, 5.604, 20.981], [0.389, 8.338, 20.893], [7.427, 5.77, 23.208], [3.885, 1.534, 19.363], [6.46, 7.597, 14.986], [0.284, 4.304, 17.285], [4.022, 6.776, 19.396], [5.63, 2.761, 18.887], [2.17, 9.289, 20.592], [3.924, 7.203, 24.734], [3.927, 4.398, 24.68], [2.214, 4.144, 20.585], [9.267, 9.64, 20.566], [0.423, 9.644, 24.678], [3.926, 5.772, 23.208], [7.353, 6.469, 19.297], [7.428, 10.336, 21.006], [7.431, 1.957, 24.749], [3.928, 0.525, 23.22], [0.429, 4.4, 24.675], [5.73, 5.919, 16.068], [5.681, 9.611, 22.729], [2.178, 6.891, 22.91], [5.682, 3.107, 24.314], [2.18, 1.639, 22.926], [7.429, 6.151, 17.238], [5.677, 6.885, 22.917], [0.414, 0.342, 21.058], [2.175, 9.615, 22.724], [9.18, 4.364, 22.724], [2.18, 3.111, 24.31], [5.68, 1.636, 22.932], [0.595, 1.552, 19.353], [4.873, 5.574, 14.28], [9.178, 1.639, 22.928], [7.429, 0.522, 23.221], [7.265, 5.573, 21.094], [0.558, 3.004, 20.868], [9.146, 5.357, 15.411], [2.176, 8.355, 24.303], [9.366, 10.203, 15.947], [5.716, 4.03, 20.654], [0.426, 5.774, 23.202], [7.432, 4.397, 24.682], [9.171, 9.614, 22.727], [9.086, 3.692, 20.606], [0.167, 6.872, 19.513], [0.428, 7.204, 24.73], [7.312, 2.959, 21.0], [10.056, 10.092, 18.652], [5.554, 8.847, 14.08], [5.765, 10.29, 17.144], [4.041, 9.277, 17.146], [3.687, 8.273, 14.612], [9.246, 2.147, 19.35], [0.073, 10.174, 16.954], [1.294, 9.035, 16.375], [6.588, 2.912, 17.405], [2.449, 5.28, 18.769], [5.743, 3.922, 16.308], [2.599, 1.226, 14.957], [5.373, 0.092, 18.925], [3.888, 8.26, 20.822], [2.957, 8.099, 16.313], [2.508, 1.884, 16.379], [6.784, 1.265, 16.894], [9.143, 5.266, 19.286], [0.874, 1.303, 17.088], [1.917, 6.278, 16.219], [3.644, 5.421, 11.888], [1.853, 4.864, 17.122], [9.169, 5.423, 16.989], [7.818, 1.512, 12.9], [4.282, 6.723, 17.16], [2.227, 2.748, 18.959], [5.494, 10.21, 15.256]]}, "structure_after_r2SCAN": {"cell_angstrom": [10.5, 10.5, 30.0], "elements": "O O Si O Si O O O O O Si Si O O O O O O O Si O O Si O O O O O Si O O O O Si O Si O Si O O Si O O O Si O O O Si O Si Si Si Si Si O O O O O O O O O Si Si Si Si O Si O Si O O O Hf O O O O O O O Hf Hf O O O O O Hf Hf O O O O O O Hf Hf O O Hf O Hf O O Hf Hf O Hf Hf O O Hf O Hf O O Hf O O O O O O Hf O Hf O O Hf O O O Hf O Hf Hf O O Hf Hf O O O Nb V O O O V O V O O O O O Nb V O O O O O V V O O O O", "tags": "1110110010000111110001001100101010111010100110110100000000110000011111112122121211122221112122111121111112211221122212222121222211221112112221121111111111111111111111111111", "positions_angstrom": [[2.195, 3.335, 11.906], [10.248, 4.692, 9.554], [2.063, 0.558, 9.475], [2.556, 7.418, 8.721], [1.413, 1.926, 11.841], [6.682, 1.207, 10.555], [2.048, 0.667, 7.894], [3.734, 3.728, 5.96], [1.544, 9.571, 9.848], [0.396, 8.59, 7.676], [4.088, 7.032, 8.371], [5.14, 9.681, 6.842], [4.251, 5.845, 7.283], [2.385, 0.709, 12.336], [4.073, 9.236, 11.444], [4.5, 1.651, 17.064], [0.181, 7.344, 9.916], [0.904, 5.626, 11.715], [7.866, 5.01, 7.571], [4.957, 4.532, 6.645], [5.914, 10.472, 8.043], [8.335, 10.424, 9.152], [1.022, 4.642, 8.534], [4.654, 8.32, 7.581], [8.659, 3.891, 12.277], [6.386, 8.866, 10.175], [7.579, 8.41, 7.872], [7.849, 2.363, 8.311], [9.04, 2.334, 12.192], [9.134, 9.117, 5.8], [0.037, 1.994, 12.707], [1.551, 3.405, 7.622], [7.221, 4.222, 9.952], [1.189, 8.236, 9.024], [6.736, 9.725, 12.576], [10.233, 5.969, 10.622], [5.43, 7.373, 12.324], [7.139, 3.821, 8.391], [7.484, 9.325, 17.204], [9.204, 5.132, 5.428], [2.275, 4.832, 11.302], [6.347, 9.361, 5.766], [3.873, 10.435, 6.168], [2.271, 4.847, 9.637], [5.15, 8.144, 10.901], [7.524, 7.031, 5.685], [6.319, 5.02, 12.15], [1.145, 1.637, 10.248], [2.306, 0.413, 6.31], [3.579, 0.798, 10.036], [7.704, 5.474, 6.023], [7.001, 9.549, 8.866], [0.225, 5.644, 5.816], [2.143, 3.384, 6.08], [7.676, 8.526, 6.247], [5.615, 3.677, 7.862], [6.231, 4.824, 5.616], [2.024, 1.841, 5.577], [4.769, 6.955, 9.841], [9.12, 1.984, 10.615], [0.423, 7.21, 5.36], [0.58, 5.734, 7.41], [1.295, 9.807, 5.645], [1.266, 4.502, 5.251], [0.193, 8.676, 6.085], [5.027, 5.789, 12.728], [7.705, 4.835, 11.368], [8.014, 1.425, 9.624], [8.693, 6.116, 11.127], [6.578, 0.779, 12.13], [4.989, 1.065, 12.398], [3.781, 0.343, 11.588], [9.8, 7.117, 22.78], [4.576, 3.234, 20.677], [8.05, 9.869, 24.553], [6.303, 8.58, 24.173], [10.605, 7.023, 17.308], [2.805, 4.597, 22.59], [9.416, 8.069, 19.583], [4.554, 2.187, 24.612], [6.201, 5.586, 18.985], [3.371, 4.029, 16.204], [4.403, 5.809, 20.877], [9.807, 3.338, 24.178], [1.052, 0.753, 23.079], [6.308, 4.588, 22.593], [1.056, 2.187, 24.606], [2.827, 8.105, 18.695], [6.546, 8.081, 19.447], [2.904, 0.479, 19.052], [9.801, 8.581, 24.172], [6.22, 9.774, 20.491], [4.548, 9.871, 24.547], [8.052, 7.429, 24.6], [4.618, 0.557, 20.946], [8.679, 3.881, 17.211], [1.183, 5.802, 20.892], [1.096, 8.527, 20.619], [8.052, 5.998, 23.073], [4.519, 1.792, 19.208], [6.9, 7.579, 14.84], [0.793, 4.512, 16.902], [4.702, 7.036, 19.3], [6.312, 2.994, 18.729], [2.808, 9.585, 20.439], [4.549, 7.431, 24.599], [4.552, 4.626, 24.545], [2.806, 4.384, 20.467], [9.904, 9.808, 20.426], [1.048, 9.872, 24.544], [4.551, 6.0, 23.073], [7.998, 6.688, 19.128], [8.074, 10.535, 20.862], [8.056, 2.185, 24.614], [4.553, 0.753, 23.085], [1.054, 4.628, 24.541], [6.134, 6.033, 15.979], [6.306, 9.839, 22.595], [2.803, 7.119, 22.775], [6.307, 3.335, 24.18], [2.805, 1.867, 22.791], [7.928, 6.329, 17.084], [6.302, 7.113, 22.783], [1.031, 0.544, 20.916], [2.8, 9.843, 22.589], [9.804, 4.592, 22.59], [2.805, 3.339, 24.176], [6.305, 1.864, 22.798], [1.2, 1.834, 19.246], [5.02, 5.709, 14.313], [9.803, 1.868, 22.794], [8.054, 0.75, 23.086], [7.939, 5.777, 20.938], [1.19, 3.211, 20.802], [9.638, 5.702, 15.159], [2.801, 8.583, 24.169], [9.917, 10.621, 15.795], [6.384, 4.228, 20.525], [1.051, 6.002, 23.068], [8.057, 4.625, 24.548], [9.796, 9.842, 22.593], [9.739, 3.998, 20.49], [0.833, 7.012, 19.302], [1.053, 7.432, 24.595], [7.982, 3.18, 20.863], [10.588, 10.437, 18.519], [5.878, 8.857, 14.08], [6.406, 10.452, 17.006], [4.695, 9.504, 17.114], [4.107, 8.486, 14.744], [9.918, 2.55, 19.136], [0.602, 10.572, 16.824], [1.811, 9.402, 16.324], [7.225, 3.098, 17.215], [2.621, 5.622, 18.713], [6.302, 4.043, 16.127], [3.169, 1.696, 14.801], [6.012, 0.349, 18.797], [4.492, 8.527, 20.673], [3.398, 8.378, 16.546], [3.116, 2.234, 16.276], [7.4, 1.449, 16.737], [9.77, 5.486, 19.084], [1.481, 1.643, 16.968], [2.428, 6.589, 16.108], [3.63, 5.456, 11.957], [2.322, 5.161, 16.973], [9.67, 5.667, 16.734], [7.793, 1.548, 12.889], [4.788, 6.878, 17.156], [2.849, 3.042, 18.829], [6.084, 10.297, 15.176]]}, "run_times": ["melt and quench of 2 cells with the learned potential PET-MAD, 64 runs (172 atoms): 3,737 to 7,446 s each on 4 vCPUs (AMD EPYC, Intel Xeon).", "r²SCAN relaxation, 128 runs (172 atoms): 113 to 1,363 s each on 16 vCPUs (AMD EPYC, Intel Xeon).", "HSE06 single point, 4 runs (172 atoms): 660 to 1,230 s each on 16 vCPUs (AMD EPYC, Intel Xeon)."]}